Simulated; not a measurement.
{"formula": "CaNiCoF6", "space_group": "P4_2nm", "property": "surface energy and band edges", "of": {"face": "(0 0 1)", "terminations": ["2 F, with Ni at 0.10 Å beneath it as cut", "2 F, with Co at 0.12 Å beneath it as cut"]}, "method": {"name": "r²SCAN+U (U = 2.4 eV on Ni and 2.3 eV on Co) on a slab, with HSE06 for the band edges that are marked so", "program": "dft", "known_error": "Magnets with a gap are untested, and on ten faces of other crystals ionisation energies were on average 0.8 eV too low in r²SCAN and 0.4 eV off in HSE06, and up to 1.7 and 1.1 too low. No slab in those tests had a U."}, "notes": ["The slab was started in the crystal's magnetic order, and no other was tried at the face.", "The band edges are the crystal's own, and leave out the face's states in the gap, which either side may hold.", "The moments are sizes, for each element's outermost atoms, however deep those lie. Each is within a sphere whose radius is about 0.4 of its atom's shortest bond, so a change in that bond at the face changes the value by that alone.", "The cut breaks 8.5 Co–F (2.07 Å) and 8.5 Ni–F (2.04 Å) bonds per nm², for the two new faces together.", "The slab's two sides differ, so its energy and stress are their means, and any pair of numbers is in the order of the terminations.", "In the slab's middle, the orbitals that have a U started from the crystal's own filling. Near its faces they went on from a thinner slab's, which had started from that too. The free atoms were slightly shaken. The outer ions' other fillings weren't searched, and one may lie lower.", "The slab is bare and stoichiometric. A learned potential (PET-OMat) chose its cut and starting positions, from which r²SCAN+U relaxed it, with its middle held. A reconstruction may have been missed.", "The remaining notes are on the crystal's structure and ground state.", "In our tests on five chlorides and bromides, the gap in r²SCAN with a U was up to 1.5 eV too narrow. We have tested no fluoride, whose gap may be several eV too narrow.", "r²SCAN+U can choose the wrong magnetic order, or give one to a crystal that really has none."], "caution": "Some of these results are doubtful; see the notes after them.", "values": {"mean_surface_energy_J_per_m2": 0.85, "ionisation_energy_eV": [6.74, 6.42], "electron_affinity_eV": [2.65, 2.33], "ionisation_energy_hse06_eV": [7.2, 6.88], "electron_affinity_hse06_eV": [1.94, 1.62], "empty_surface_states_below_conduction_bottom_eV": 0.88, "mean_tensile_surface_stress_averaged_over_directions_N_per_m": -0.4, "outer_atoms_move_out_from_slab_middle_A": [{"F": -0.02}, {"F": -0.04}], "moment_within_spheres_of_topmost_atoms_μB": [{"Ni": 1.66, "Co": 2.65}, {"Ni": 1.75, "Co": 2.49}], "their_moment_within_spheres_in_the_crystal_μB": [{"Ni": 1.75, "Co": 2.65}, {"Ni": 1.75, "Co": 2.65}]}, "structure": {"cell": {"a": 4.86, "c": 9.736}, "sites": [["Ca", "2a", 0, 0, 0], ["Ni", "2a", 0, 0, 0.3329], ["Co", "2a", 0, 0, 0.6681], ["F", "4c", 0.1794, 0.1794, 0.4978], ["F", "4c", 0.2036, 0.2036, 0.1806], ["F", "4c", 0.2072, 0.2072, 0.8228]], "relaxed_in": "r²SCAN+U (U = 2.4 eV on Ni and 2.3 eV on Co)", "starting_structure": "a calculated one from the Alexandria database", "slab": {"atoms": 54, "thickness_A": 29.2, "surface_cell": {"a": 4.86, "b": 4.86, "gamma": 90.0}}}, "ground_state": {"method": "r²SCAN+U", "program": "dft", "energy_above_hull_meV_per_atom": 45, "magnetic_order": "ferrimagnetic"}, "notes_on_the_results": {"notes": ["In HSE06 the crystal and the slab may have their open shells in different states, so its band edges are less sure."]}, "run_times": {"this_property": ["The learned potential PET-OMat, first guess at the structure, which DFT may not use (18 atoms): 12 s on 4 vCPUs (Intel Xeon).", "The learned potential PET-OMat, screening and relaxations of candidate slabs, 4 runs: from 62 s (at most 96 atoms, 1 face) to 3.7 min (at most 96 atoms, 12 faces) on 16 vCPUs, summing to 8.7 min.", "r²SCAN+U relaxation in a fixed cell, 9 runs (spin-polarised): from 38 s (18 atoms, 75 k-points, 5 steps) to 26 min (90 atoms, 6 k-points, cell with vacuum, 14 steps) on 16 vCPUs, summing to 50 min.", "r²SCAN+U single point, 3 runs (18 atoms, spin-polarised): from 35 s (75 k-points) to 62 s (63 k-points) on 4 vCPUs (Intel Xeon), summing to 2.2 min.", "r²SCAN+U single point, 10 runs (spin-polarised, cell with vacuum): from 27 s (36 atoms, 9 k-points) to 5.3 min (90 atoms, 15 k-points) on 16 vCPUs (Intel Xeon), summing to 21 min.", "r²SCAN+U single point with band energies, 3 runs (spin-polarised, cell with vacuum): from 1.7 min (54 atoms, 25 k-points, bands at 38 k-points) to 16 min (90 atoms, 15 k-points, bands at 22 k-points) on 16 vCPUs, summing to 20 min.", "r²SCAN+U single point with band energies, 2 runs (18 atoms, bands at 1 k-point, spin-polarised): 23 s (32 k-points) and 35 s (75 k-points) on 4 vCPUs (Intel Xeon).", "HSE06 single point with band energies (18 atoms, 32 k-points, bands at 1 k-point, spin-polarised): 79 s on 16 vCPUs (AMD EPYC).", "HSE06 single point, unfinished (54 atoms, 4 k-points, spin-polarised, cell with vacuum): 6.7 h on 16 vCPUs (Intel Xeon).", "HSE06 single point, 2 runs (spin-polarised, cell with vacuum): 19 min (36 atoms, 9 k-points) and 3.5 h (54 atoms, 6 k-points) on 16 vCPUs (Intel Xeon).", "Together these used 195 vCPU-hours.", "These runs were for 3 cuts of its faces together."]}}